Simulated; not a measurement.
{"formula": "C32H16CuF12N8Sb2", "space_group": "P-1", "property": "electric field gradients and quadrupole couplings", "method": {"name": "r²SCAN+rVV10", "program": "dft", "known_error": "In our tests on 74 crystals, none a known magnet or with a U, 83 quadrupole couplings lay typically 10% from the measured ones, but small ones can be far off, and in four salts with nearly degenerate d orbitals Fe's Mössbauer splittings were mostly 1.6 to 3 times too large."}, "notes": ["The gradients are for atoms at rest. Vzz is the tensor's principal value of largest size. A coupling is the size of eQVzz/h, for the isotope's tabulated quadrupole moment Q (Stone, IAEA, INDC(NDS)-0833, 2021). A site's number counts its element's sites in the structure's order.", "Spin–orbit coupling is left out, which can move the gradients at and beside Sb. In our tests it moved some heavy elements' by next to nothing, and Bi's in Bi₂Se₃ by over half.", "The gradients are those of the magnetic state, whose order, uneven filling of the orbitals or slight distortion can give a site a gradient or an asymmetry that the structure's symmetry forbids. Where it makes a site's atoms differ, the largest is given. An NQR line leaves out the hyperfine field of that order, which would split it.", "Our tests had no ²H, and no ¹⁴N in a molecule. Where water or a CH₃, NH₃ or NH₄ group turns, a measured coupling is an average, and can be far smaller.", "The remaining notes are on the crystal's structure and ground state.", "Without a U, r²SCAN+rVV10 can turn an insulating salt or complex with moments into a metal.", "r²SCAN+rVV10 can give a metal moments that are too large, or that the real one lacks, and can choose the wrong order."], "caution": "Some of these results are doubtful; see the notes after them.", "values": {"sites": {"Cu": {"Vzz_1e21_V_per_m2": -4.93, "asymmetry": 0.01, "Vzz_axis": "at 89° to its shortest bond (to N)", "isotope": "63Cu", "quadrupole_coupling_size_MHz": 26.2, "highest_NQR_line_MHz": 13.1}, "Sb": {"Vzz_1e21_V_per_m2": -0.99, "asymmetry": 0.88, "isotope": "121Sb", "quadrupole_coupling_size_MHz": 13.0, "highest_NQR_line_MHz": 3.5}, "C1": {"Vzz_1e21_V_per_m2": 3.72, "asymmetry": 0.62}, "C2": {"Vzz_1e21_V_per_m2": 3.67, "asymmetry": 0.64}, "C3": {"Vzz_1e21_V_per_m2": 2.31, "asymmetry": 0.68}, "C4": {"Vzz_1e21_V_per_m2": 4.03, "asymmetry": 0.15}, "C5": {"Vzz_1e21_V_per_m2": 2.28, "asymmetry": 0.67}, "C6": {"Vzz_1e21_V_per_m2": 3.77, "asymmetry": 0.61}, "C7": {"Vzz_1e21_V_per_m2": 3.69, "asymmetry": 0.61}, "C8": {"Vzz_1e21_V_per_m2": 4.0, "asymmetry": 0.15}, "C9": {"Vzz_1e21_V_per_m2": 3.53, "asymmetry": 0.1}, "C10": {"Vzz_1e21_V_per_m2": 2.26, "asymmetry": 0.7}, "C11": {"Vzz_1e21_V_per_m2": 3.66, "asymmetry": 0.17}, "C12": {"Vzz_1e21_V_per_m2": 3.88, "asymmetry": 0.16}, "C13": {"Vzz_1e21_V_per_m2": 2.28, "asymmetry": 0.7}, "C14": {"Vzz_1e21_V_per_m2": 3.93, "asymmetry": 0.11}, "C15": {"Vzz_1e21_V_per_m2": 3.55, "asymmetry": 0.1}, "C16": {"Vzz_1e21_V_per_m2": 3.58, "asymmetry": 0.11}, "N1": {"Vzz_1e21_V_per_m2": -9.45, "asymmetry": 0.01, "isotope": "14N", "quadrupole_coupling_size_MHz": 4.67, "highest_NQR_line_MHz": 3.51}, "N2": {"Vzz_1e21_V_per_m2": 4.24, "asymmetry": 0.53, "isotope": "14N", "quadrupole_coupling_size_MHz": 2.1, "highest_NQR_line_MHz": 1.85}, "N3": {"Vzz_1e21_V_per_m2": 4.26, "asymmetry": 0.57, "isotope": "14N", "quadrupole_coupling_size_MHz": 2.1, "highest_NQR_line_MHz": 1.88}, "N4": {"Vzz_1e21_V_per_m2": -9.16, "asymmetry": 0.04, "isotope": "14N", "quadrupole_coupling_size_MHz": 4.53, "highest_NQR_line_MHz": 3.45}, "H1": {"Vzz_1e21_V_per_m2": 2.8, "asymmetry": 0.03, "isotope": "2H", "quadrupole_coupling_size_MHz": 0.194, "highest_NQR_line_MHz": 0.147}, "H2": {"Vzz_1e21_V_per_m2": 2.81, "asymmetry": 0.05, "isotope": "2H", "quadrupole_coupling_size_MHz": 0.194, "highest_NQR_line_MHz": 0.148}, "H3": {"Vzz_1e21_V_per_m2": 2.81, "asymmetry": 0.04, "isotope": "2H", "quadrupole_coupling_size_MHz": 0.194, "highest_NQR_line_MHz": 0.147}, "H4": {"Vzz_1e21_V_per_m2": 2.79, "asymmetry": 0.05, "isotope": "2H", "quadrupole_coupling_size_MHz": 0.193, "highest_NQR_line_MHz": 0.147}, "H5": {"Vzz_1e21_V_per_m2": 2.82, "asymmetry": 0.04, "isotope": "2H", "quadrupole_coupling_size_MHz": 0.195, "highest_NQR_line_MHz": 0.148}, "H6": {"Vzz_1e21_V_per_m2": 2.84, "asymmetry": 0.02, "isotope": "2H", "quadrupole_coupling_size_MHz": 0.196, "highest_NQR_line_MHz": 0.148}, "H7": {"Vzz_1e21_V_per_m2": 2.84, "asymmetry": 0.05, "isotope": "2H", "quadrupole_coupling_size_MHz": 0.197, "highest_NQR_line_MHz": 0.15}, "H8": {"Vzz_1e21_V_per_m2": 2.88, "asymmetry": 0.04, "isotope": "2H", "quadrupole_coupling_size_MHz": 0.199, "highest_NQR_line_MHz": 0.152}, "F1": {"Vzz_1e21_V_per_m2": 15.2, "asymmetry": 0.02}, "F2": {"Vzz_1e21_V_per_m2": 15.0, "asymmetry": 0.02}, "F3": {"Vzz_1e21_V_per_m2": 15.7, "asymmetry": 0.03}, "F4": {"Vzz_1e21_V_per_m2": 14.4, "asymmetry": 0.06}, "F5": {"Vzz_1e21_V_per_m2": 14.6, "asymmetry": 0.02}, "F6": {"Vzz_1e21_V_per_m2": 15.4, "asymmetry": 0.01}}}, "structure": {"cell": {"a": 7.962, "b": 9.047, "c": 11.083, "alpha": 92.34, "beta": 100.97, "gamma": 96.33}, "sites": [["Cu", "1a", 0, 0, 0], ["Sb", "2i", 0.0072, 0.7197, 0.7011], ["C", "2i", 0.1268, 0.849, 0.2244], ["C", "2i", 0.1611, 0.2217, 0.8562], ["C", "2i", 0.2818, 0.8394, 0.3162], ["C", "2i", 0.3118, 0.7576, 0.419], ["C", "2i", 0.3258, 0.3061, 0.8511], ["C", "2i", 0.3345, 0.9978, 0.169], ["C", "2i", 0.3474, 0.1611, 0.0159], ["C", "2i", 0.3735, 0.4053, 0.7688], ["C", "2i", 0.3371, 0.5664, 0.1055], ["C", "2i", 0.4134, 0.9318, 0.2801], ["C", "2i", 0.3863, 0.1378, 0.5508], ["C", "2i", 0.3866, 0.6687, 0.0233], ["C", "2i", 0.4432, 0.2689, 0.9523], ["C", "2i", 0.4189, 0.0545, 0.6549], ["C", "2i", 0.482, 0.7714, 0.4857], ["C", "2i", 0.4541, 0.5308, 0.2073], ["N", "2i", 0.0228, 0.2265, 0.7704], ["N", "2i", 0.1638, 0.9431, 0.1371], ["N", "2i", 0.1779, 0.1405, 0.9585], ["N", "2i", 0.4223, 0.0957, 0.1125], ["H", "2i", 0.2096, 0.6854, 0.4463], ["H", "2i", 0.2047, 0.5147, 0.0907], ["H", "2i", 0.2818, 0.4325, 0.6899], ["H", "2i", 0.256, 0.1298, 0.4981], ["H", "2i", 0.2961, 0.6975, 0.9445], ["H", "2i", 0.3168, 0.9829, 0.6827], ["H", "2i", 0.4099, 0.4514, 0.2683], ["H", "2i", 0.5114, 0.7107, 0.5678], ["F", "2i", -0.0084, 0.4459, 0.2], ["F", "2i", 0.0124, 0.8941, 0.6122], ["F", "2i", 0.1038, 0.3986, 0.4417], ["F", "2i", 0.1124, 0.8419, 0.8464], ["F", "2i", 0.2123, 0.2468, 0.2666], ["F", "2i", 0.2282, 0.6903, 0.6726]], "relaxed_in": "r²SCAN+rVV10", "starting_structure": "a measured one from the Crystallography Open Database"}, "ground_state": {"method": "r²SCAN+rVV10", "program": "dft", "energy_above_hull_meV_per_atom": 233, "magnetic_order": "ferromagnetic", "kind_of_order_is_decided_in_this_method": false}, "notes_on_the_results": {"notes": ["By Löwdin's projections, Cu's d orbitals hold 9.29 electrons, and dxy + dx²−y² − (dxz + dyz)/2 − dz² is −0.53, with z along the axis of Vzz. These counts move charge from anions to cations, so they compare only between sites with like neighbours, and to about 0.03 electron. A positive imbalance makes Vzz more positive, but uneven p orbitals, which aren't counted, often outweigh it.", "At Sb, C1, C2, C3, C4, C5, C6, C7, C8, C9, C10, C11, C12, C13, C14, C15, C16, N1, N2, N3, N4, H1, H2, H3, H4, H5, H6, H7, H8, F1, F2, F3, F4, F5 and F6, a coarser mesh of k-points may change the gradient by up to a quarter, or by 0.04 × 10²¹ V/m² where it is small.", "Where the asymmetry is near 1, Vzz's sign and axis say little.", "The remaining notes are on the crystal's structure and ground state.", "The crystal's relaxation moved far from the starting structure.", "Its cell's a ends 7% shorter than in the measured structure from which it began. The calculation leaves out thermal and zero-point expansion.", "The magnetic order is undecided, since the lowest states are too close to rank with confidence. The spins lie 8.0 Å or more apart and hardly couple, so they would be paramagnetic at all but the lowest temperatures.", "The ground state's Fermi level lies less than 0.1 eV above a gap of about 0.7 eV, with 1 electron between them for every 71 atoms, and about 0.3 eV below a gap of about 1.1 eV, with 2 holes between them for every 71 atoms."]}, "run_times": {"this_property": ["r²SCAN+rVV10 single point with electric field gradients, 2 runs (71 atoms, spin-polarised): 12 min (80 k-points) and 21 min (144 k-points) on 16 vCPUs (Intel Xeon).", "r²SCAN+rVV10 single point (71 atoms, 140 k-points, spin-polarised): 15 min on 16 vCPUs (Intel Xeon).", "Together these used 13 vCPU-hours."]}}